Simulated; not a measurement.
{"reaction": "Sc(OMe)3 + H2O → Sc(OH)(OMe)2 + MeOH", "what": "Exchange of OMe in trimethoxoscandium with H2O, in the gas", "ligands": {"OMe": "methoxo", "OH": "hydroxo"}, "about": "Each species is calculated as one uncharged molecule in vacuum, in its lowest form found, whatever its form in a real solid, liquid or vapour. Molecules are chosen to fill series, and some have never been made.", "series": ["Exchange of OMe in M(OMe)3 with H2O, in the gas", "Exchange of X in ScX3 with H2O, in the gas"], "method": {"program": "The DFT code, in Gaussian basis sets, with all electrons and scalar relativity (X2C).", "structures": "Shapes, conformers and spins were searched with the learned potential OrbMol-v2. The lowest few of each spin were then relaxed in PBE0-D3(BJ), which also gave the harmonic vibrations. That used x2c-TZVPPall on C and H, and the energies' basis on other atoms.", "energies": "Single points on those structures, each with a search for lower electronic states, in x2c-TZVPPall (quadruple zeta from K on) with added diffuse functions, and with no counterpoise correction. Open shells are unrestricted, and so is a singlet where that lowers it. Each species has the spin that is lowest in ωB97M-V, which is the main method. ωB97M(2) is a double hybrid.", "CCSD(T)": "On restricted Hartree–Fock orbitals, in x2c-TZVPPall, plus MP2's change on going to x2c-QZVPPall with added diffuse functions. Hf to Hg instead have cc-pwCVTZ-PP and cc-pwCVQZ-PP, with core potentials. The valence is correlated, with any shells just under it, and the rest is frozen. It isn't extrapolated to a complete basis.", "thermal_terms": "An ideal gas at 1 bar, of rigid rotors with PBE0-D3(BJ)'s unscaled harmonic vibrations. The entropy of modes under about 100 cm⁻¹ is damped by Grimme's formula. Only one conformer counts, so entropies and free energies of floppy molecules are rough. All the methods share these terms, and the spin–orbit shift.", "charges_and_bond_orders": "Intrinsic charges and spin populations come from the DFT code's own form of intrinsic atomic orbitals, and bond orders are Wiberg–Mayer indices in similar orbitals.", "spin_orbit_coupling": "Only degenerate radicals' first-order lowering is counted, from their PBE0 orbitals, or for a free atom from the DFT code's built-in PBE atom."}, "check_against_measurements": "This reaction counts as unchecked, as the check had too few cases like it. On 30 measured exchange enthalpies (nearly all the mean, per ligand, of replacing all of a centre's halides, methyls or hydrides with HF or water), ωB97M-V is off by a mean of 5 kJ/mol (11%), and passes the marks that were set beforehand.", "check_of_the_search": "Of 139 random reactions that were searched again, with 2.5 times the effort and other random starts, 0 of 263 species and 2 of 32 saddles came out over 4 kJ/mol lower. The largest fall in a barrier was 41 kJ/mol (13%). The reaction enthalpies moved by a mean of 0.1 kJ/mol (0.04%). That leaves out 1 whose repeat hadn't ended.", "products_less_reactants": {"enthalpy_at_298_K_kJ_per_mol": {"ωB97M-V": 6.0, "PBE0-D3(BJ)": 9.0, "r²SCAN-D4": 9.2, "ωB97M(2)": 7.8, "CCSD(T)": 9.3}, "agreement": "The 5 values agree on its sign. They span 3 kJ/mol, or 54% of ωB97M-V's.", "its_parts_kJ_per_mol": {"ωB97M-V electronic energy": 5.9, "spin–orbit shift": 0.0, "PBE0-D3(BJ) zero-point energy": 2.8, "heating to 298 K": -2.6}, "PBE0-D3(BJ)_entropy_at_298_K_J_per_mol_K": 23, "ωB97M-V_Gibbs_energy_at_1_bar_kJ_per_mol": {"298 K": -1, "500 K": -7, "700 K": -14}, "D3(BJ)_dispersion's_part_of_PBE0's_value_kJ_per_mol": 1.7}, "barrier": {"path": "One step, in the reactant's spin, in which one molecule of the co-reactant binds to the centre, and passes a hydrogen to the leaving ligand's donor atom. No other mechanism was searched, and one may be faster. Any complex of the two reactants isn't calculated here. Where a Lewis acid meets a base such as NH3 or H2O, the barrier from their complex can be higher by 100 kJ/mol or more.", "search": "It's the lowest found in 32 tries with the learned potential OrbMol-v2, refined in PBE0-D3(BJ). Only the potential's own saddle, which lies close by, was followed downhill to both sides.", "check_against_measurements": "This kind of step is unchecked, as the check had no such case. A check on 9 measured activation energies (of β-hydride elimination from alkyls of B, Al and Ga, and of the decay of SiH4, Si2H6 and GeH4) missed its marks, as only 5 gave a saddle in PBE0. With ωB97M-V added for such saddles, 9 of the same cases give one, and ωB97M-V is off by a mean of 10 kJ/mol (6.3%), and most on Si2H6, whose saddle lies under its products. Its changes between like molecules are 83% off, and too few are clear for a verdict.", "notes": ["The saddle lies below the separate reactants, which first bind to each other.", "In enthalpy the saddle lies below the separate products, so parting those takes more than this barrier."], "from_the_separate_reactants_to_the_saddle_without_tunnelling": {"enthalpy_at_298_K_kJ_per_mol": {"ωB97M-V": -67.5, "PBE0-D3(BJ)": -71.8, "r²SCAN-D4": -75.8, "ωB97M(2)": -68.5, "CCSD(T)": -73.5}, "agreement": "The 5 values agree on its sign. They span 8 kJ/mol, or 12% of ωB97M-V's.", "its_parts_kJ_per_mol": {"ωB97M-V electronic energy": -61.5, "spin–orbit shift": 0.0, "PBE0-D3(BJ) zero-point energy": -0.2, "heating to 298 K": -5.8}, "PBE0-D3(BJ)_entropy_at_298_K_J_per_mol_K": -148, "ωB97M-V_Gibbs_energy_at_1_bar_kJ_per_mol": {"298 K": -23, "500 K": 7, "700 K": 37}, "D3(BJ)_dispersion's_part_of_PBE0's_value_kJ_per_mol": -7.1}, "saddle_in_PBE0-D3(BJ)": {"imaginary_wavenumber_cm⁻¹": 880, "breaking": [{"bond": "O–H", "length_Å": 1.205, "order": 0.42}, {"bond": "Sc–O", "length_Å": 2.082, "order": 0.43}], "forming": [{"bond": "O–H", "length_Å": 1.223, "order": 0.4}, {"bond": "Sc–O", "length_Å": 2.115, "order": 0.41}], "moving_hydrogen's_intrinsic_charge_e": 0.37, "centre's_intrinsic_charge_e": 1.43, "atoms_Å": "Sc 0.000 0.000 0.000; C -2.543 -0.976 -1.750; O -1.439 -0.666 -0.978; H -2.844 -0.129 -2.378; H -2.333 -1.824 -2.413; H -3.400 -1.250 -1.123; C 0.902 3.010 -0.779; O 0.578 1.731 -0.361; H 0.241 3.347 -1.586; H 1.933 3.054 -1.149; H 0.814 3.726 0.046; C 0.328 0.096 3.256; O 0.076 -0.510 2.017; H 0.382 -0.658 4.046; H -0.479 0.789 3.505; H 1.269 0.657 3.250; O 1.506 -1.421 0.433; H 0.947 -1.172 1.471; H 1.538 -2.349 0.206"}}, "rates": {"method": "Transition-state theory for this one path, with no tunnelling or recrossing, for a free precursor molecule in 100 Pa of the co-reactant. It's capped where the step or its reverse would outrun the collisions of hard spheres 5 Å across. Where the two bind by over about 90 kJ/mol, most of the precursor can be held as their complex, and reacts more slowly than this. It's the forward rate alone, in the high-pressure limit, so a small molecule at a reactor's pressure can be far slower, and a surface far faster. The rates aren't checked against measurements, and an error of 10 kJ/mol changes one 8-fold at 300 °C. The methods share their entropies, whose error can be tenfold too, and isn't in the spread.", "200 °C": "In every method it's at the cap that the reactants' meeting sets, 10^7.0 per s, so the energies don't limit it.", "300 °C": "In every method it's at the cap that the reactants' meeting sets, 10^6.9 per s, so the energies don't limit it.", "400 °C": "In every method it's at the cap that the reactants' meeting sets, 10^6.9 per s, so the energies don't limit it."}, "species": [{"species": "Sc(OMe)3", "name": "trimethoxoscandium", "formula": "C3H9O3Sc", "spin": "singlet", "starts_relaxed": {"by the learned potential": 32, "by DFT, until clearly higher": 1}, "in_PBE0-D3(BJ)": {"bonds_to_the_centre": [{"ligand": "OMe", "count": 3, "distances_Å": {"Sc–O": 1.87}, "bond_order": 0.89, "relaxed_force_constant_N_per_m": 346, "ligand's_intrinsic_charge_e": -0.48}], "angles_degrees": {"O–Sc–O": [120]}, "centre's_charge_e": {"intrinsic": 1.43, "Bader": 2.1}, "dipole_moment_D": 0.01, "highest_filled_level_eV": -7.2, "orbital_gap_eV": 5.87, "zero_point_energy_kJ_per_mol": 324.3, "entropy_at_298_K_J_per_mol_K": 458, "strongest_harmonic_infrared_bands_[cm⁻¹,km/mol]": [[231, 119], [586, 417], [1214, 1535], [2988, 412], [3049, 298]], "atoms_Å": "Sc 0.000 0.000 0.000; C -1.943 -1.863 -1.827; O -1.117 -1.078 -1.043; H -2.452 -1.264 -2.592; H -1.371 -2.644 -2.343; H -2.711 -2.360 -1.222; C 1.357 2.666 -1.278; O 0.778 1.531 -0.741; H 0.647 3.214 -1.909; H 2.223 2.410 -1.901; H 1.703 3.348 -0.492; C 0.608 -0.818 3.090; O 0.346 -0.459 1.780; H 0.444 -1.891 3.250; H -0.044 -0.275 3.785; H 1.645 -0.591 3.364"}}, {"species": "H2O", "name": "water", "formula": "H2O", "smiles": "O", "spin": "singlet"}, {"species": "Sc(OH)(OMe)2", "name": "hydroxodimethoxoscandium", "formula": "C2H7O3Sc", "spin": "singlet", "starts_relaxed": {"by the learned potential": 32, "by DFT, until clearly higher": 1}, "in_PBE0-D3(BJ)": {"bonds_to_the_centre": [{"ligand": "OH", "count": 1, "distances_Å": {"Sc–O": 1.876}, "bond_order": 0.89, "relaxed_force_constant_N_per_m": 346, "ligand's_intrinsic_charge_e": -0.51}, {"ligand": "OMe", "count": 2, "distances_Å": {"Sc–O": 1.867}, "bond_order": 0.9, "relaxed_force_constant_N_per_m": 349, "ligand's_intrinsic_charge_e": -0.47}], "angles_degrees": {"O–Sc–O": [119, 120]}, "centre's_charge_e": {"intrinsic": 1.44, "Bader": 2.12}, "dipole_moment_D": 0.09, "highest_filled_level_eV": -7.35, "orbital_gap_eV": 6.01, "zero_point_energy_kJ_per_mol": 248.6, "entropy_at_298_K_J_per_mol_K": 431, "strongest_harmonic_infrared_bands_[cm⁻¹,km/mol]": [[587, 201], [711, 313], [1213, 776], [1242, 205], [2991, 261]], "atoms_Å": "Sc 0.000 0.000 0.000; O 0.913 0.935 -1.346; H 1.371 1.407 -2.031; C 1.633 -1.274 2.505; O 0.937 -0.738 1.437; H 2.521 -0.677 2.742; H 1.007 -1.318 3.405; H 1.968 -2.294 2.284; C -3.228 -0.362 -0.151; O -1.855 -0.205 -0.081; H -3.573 -0.379 -1.192; H -3.545 -1.298 0.324; H -3.744 0.460 0.357"}}, {"species": "MeOH", "name": "methanol", "formula": "CH4O", "smiles": "CO", "spin": "singlet"}], "run_times": ["search over shapes, conformers and spins, with the learned potential OrbMol-v2, 4 runs (3 to 16 atoms): 13 to 67 s each on 4 vCPUs (AMD EPYC).", "PBE0-D3(BJ) relaxations and vibrations, in the DFT code (16 atoms): 193 s on 8 vCPUs (AMD EPYC).", "single points in four functionals, with PBE0's charges and bond orders, in the DFT code, 2 runs (16 to 19 atoms): 103 to 129 s each on 8 vCPUs (AMD EPYC).", "PBE0-D3(BJ) relaxations and vibrations, in the DFT code, 3 runs (3 to 13 atoms): 7 to 179 s each on 4 vCPUs (AMD EPYC).", "single points in four functionals, with PBE0's charges and bond orders, in the DFT code, 3 runs (3 to 13 atoms): 13 to 147 s each on 4 vCPUs (AMD EPYC).", "CCSD(T) in a triple-zeta basis, and MP2 in a quadruple-zeta one, in the DFT code, 3 runs (13 to 19 atoms): 72 to 586 s each on 16 vCPUs (AMD EPYC).", "CCSD(T) in a triple-zeta basis, and MP2 in a quadruple-zeta one, in the DFT code, 2 runs (3 to 6 atoms): 3 to 5 s each on 4 vCPUs (AMD EPYC).", "search for the saddle point, with the learned potential OrbMol-v2 (19 atoms): 452 s on 4 vCPUs (AMD EPYC).", "PBE0-D3(BJ) saddle search and vibrations, in the DFT code (19 atoms): 173 s on 8 vCPUs (AMD EPYC)."]}